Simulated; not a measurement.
{"formula": "Ca3SnH2", "space_group": "Cmcm", "property": "relaxed structure and formation energy", "method": {"name": "r²SCAN", "program": "dft", "known_error": "On compounds other than oxides and halides in our tests, it missed measured formation enthalpies by 0.06 eV per atom and volumes by 1.6% on average. Its competing phases and elements may have used any of our builds. Put on one zero, their energies agreed within 0.13 meV per atom in nine of ten, but about one magnetic run in fifty ended in another state."}, "notes": ["A learned potential took the relaxation's first steps, and DFT finished it. No distortion of lower symmetry was looked for, except any that an order of spins or orbitals brings, so the crystal may be unstable against one.", "The values with spin–orbit coupling rest on a further run, with no atom moved. All the others leave it out.", "The hull is built from a list of measured and predicted phases of these elements, in the same method. Most of those were relaxed by a learned potential and then loosely by DFT, which in a few left the potential's cell as it was.", "The formation energy leaves out zero-point energy, which matters with so much hydrogen.", "A label such as Ca1 counts that element's sites, in the structure's order.", "The formation energy is relative to fcc Ca, grey Sn and H₂ molecules.", "Our list of phases has no other structure of this formula, so none was compared."], "caution": "Some of these results are doubtful; see the notes after them.", "structure": {"cell": {"a": 8.852, "b": 11.364, "c": 5.233}, "sites": [["Ca", "4c", 0, 0.1094, 0.25], ["Ca", "8g", 0.2027, 0.3891, 0.25], ["Sn", "4c", 0, 0.6932, 0.25], ["H", "8e", 0.1516, 0, 0]], "relaxed_in": "r²SCAN", "before_relaxation": {"source": "a measured one from the Crystallography Open Database", "space_group": "Cmcm", "cell": {"a": 8.866, "b": 11.371, "c": 5.22}, "sites": [["Ca", "4c", 0, 0.1105, 0.25], ["Ca", "8g", 0.2021, 0.3885, 0.25], ["Sn", "4c", 0, 0.693, 0.25], ["H", "8e", 0.149, 0, 0]]}}, "values": {"formation_energy_eV_per_atom": -0.749, "energy_above_hull_meV_per_atom": 0, "cohesive_energy_eV_per_atom": 3.11, "band_gap_eV": 0.39, "gap_is_direct": true, "least_direct_gap_eV": 0.39, "density_g_per_cm3": 3.04, "volume_Å3_per_atom": 21.93, "magnetic_order": "none", "formation_energy_with_spin_orbit_eV_per_atom": -0.749, "band_gap_with_spin_orbit_eV": 0.36, "least_direct_gap_with_spin_orbit_eV": 0.36, "dimensions_of_bonding": 3, "is_polar": false, "nearest_neighbours_Å": {"Ca–H": 2.23, "Ca–Sn": 3.31}, "neighbours": {"Ca1": "4 H at 2.25 Å and 2 Sn at 3.45 Å (Sn–Ca–Sn 99°) [CaH₄, all to one side, with angles of 71, 73 and 113°]", "Ca2": "2 H at 2.23 Å (72° apart), 4 Sn (2 at 3.31, 1 at 3.45 and 1 at 3.89 Å) and 7 Ca at 3.59 to 3.71 Å", "Sn": "10 Ca (4 at 3.31, 4 at 3.45 and 2 at 3.89 Å) [2 more Ca at 4.53 Å]", "H": "4 Ca (2 at 2.23 and 2 at 2.25 Å) [HCa₄ tetrahedron]"}, "lowest_mixture_of_other_formulas": [{"formula": "CaH2", "space_group": "Pnma", "share_of_atoms": 0.5, "formation_energy_eV_per_atom": -0.673, "structure_is_from": "the Materials Project"}, {"formula": "Ca2Sn", "space_group": "Pnma", "share_of_atoms": 0.5, "formation_energy_eV_per_atom": -0.766, "structure_is_from": "the Materials Project"}], "energy_above_that_mixture_meV_per_atom": -29}, "measured": ["Measured at 296 K: a = 8.866 Å, b = 11.371 Å and c = 5.220 Å (Huang and Corbett, Inorganic Chemistry, 1997; COD 4323536). The relaxed volume is the same. In the measured cell, the relaxed fractional coordinates put every atom within 0.03 Å of its measured place.", "Measured: volume 21.93 Å³/atom (296 K, diffraction)."], "notes_on_the_results": {"notes": ["With a gap as narrow as this crystal's, r²SCAN can put the wrong valley lowest, as it does in Ge.", "Through its 4 H, Ca1 shares edges with 4 Ca, and corners with 4 Ca (Ca–H–Ca 112°). Through its 2 H, Ca2 shares an edge with 1 Ca, and corners with 4 Ca (Ca–H–Ca 109 to 112°). That count leaves out Sn.", "The relaxed crystal is itself among the listed phases, one from the Materials Project, and the Materials Project or the COD lists a sample in its space group.", "No moments survive from a start with parallel spins.", "The band gap is direct, at Γ.", "In r²SCAN, a gap as narrow as this crystal's is often half the real one, or less."]}, "run_times": {"relaxation_and_ground_state": ["r²SCAN single point, 2 runs (12 atoms): 2 s (175 k-points) and 3 s (48 k-points, spin-polarised) on one H100 GPU.", "r²SCAN single point, 3 runs (12 atoms, 54 k-points): from 5 s (light settings) to 19 s (spin-polarised, light settings) on 4 vCPUs (Intel Xeon), summing to 30 s.", "r²SCAN relaxation (12 atoms, 80 k-points, 5 steps): 11 s on 4 vCPUs (AMD EPYC 9R45).", "r²SCAN single point with band energies, 2 runs (12 atoms, 90 k-points): 9 s (bands at 4 k-points) and 29 s (bands at 102 k-points) on 4 vCPUs (Intel Xeon).", "r²SCAN+SOC single point with band energies (12 atoms, 54 k-points, bands at 12 k-points): 36 s on 4 vCPUs (Intel Xeon Platinum 8375C).", "Together these used 7.7 vCPU-minutes and 5 s of an H100."]}}